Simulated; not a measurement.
{"formula": "EuAgP4O12", "space_group": "P2_1/c", "property": "orbital make-up of the electronic states", "method": {"name": "r²SCAN, with Löwdin's projections of the states", "program": "our DFT code", "known_error": "In our tests on 61 crystals, our DFT code and VASP agreed within 0.05 eV on a centre and 1 point on a share nine times in ten, but another choice of orbitals often changes a share by 10 to 60% of itself, and typically moves a centre by 0.1 eV, or by 0.3 for an early metal's d and 0.7 for a metal's p."}, "notes": ["Our DFT code projects the states on free atoms' orbitals, made orthogonal by Löwdin's method, and our own script averages over energy, so counts and shares are approximate.", "A shell's centre is the mean energy of the middle 80% of its filled states, over all its element's atoms, and its marks are the means around their 10% and 90% points. Its count includes its share of the bonds, so a formally empty shell has one too.", "Energies are from the valence-band top, and states are counted down to −12 eV. A shell may have gaps between its marks, so its centre is a mean and needn't be a level. Weight in a distant band can pull a mark far out, and the centre too.", "The shares of the highest filled and the lowest empty state are means over any states that are degenerate with them. Those within 0.3 eV can differ, since a flatter band nearby can outweigh that state.", "The rest of the states lies in shells that aren't named, such as most elements' outer s, or in no orbital, as between the atoms. Most metals' empty p shells aren't projected on, so their neighbours' counts and shares take in part of that weight.", "The d shell of Eu is wide enough to take in part of the neighbours' states, so its weight in the filled states can be too high.", "These states are calculated without spin–orbit coupling, which would split Eu 4f.", "The remaining notes are on the crystal's structure and ground state.", "r²SCAN puts Eu's filled 4f levels too high, which narrows the gap of a compound of divalent Eu or closes it, and its volume can be 5% too small. It also binds trivalent Eu too weakly, by about 0.6 eV for each Eu atom beyond its usual error, in our test against measurement.", "Beside the open 4f shell of trivalent Ce, Eu or Yb, the gap in r²SCAN usually opens at the 4f levels, and was 4 to 8 times too narrow in our tests on five oxides.", "r²SCAN can choose the wrong magnetic order, or give one to a crystal that really has none."], "caution": "Some of these results are doubtful; see the notes after them.", "values": {"filled_shells": {"Ag 4d": {"electrons_per_atom": 9.9, "centre_eV": -0.92, "lower_mark_eV": -2.7, "upper_mark_eV": -0.2}, "Eu 5d": {"electrons_per_atom": 1.1, "centre_eV": -4.58, "lower_mark_eV": -6.7, "upper_mark_eV": -2.1}, "Eu 4f": {"electrons_per_atom": 6.2, "centre_eV": -1.26, "lower_mark_eV": -2.1, "upper_mark_eV": -0.8}, "P 3p": {"electrons_per_atom": 1.1, "centre_eV": -6.44, "lower_mark_eV": -10.4, "upper_mark_eV": -2.9}, "O 2p": {"electrons_per_atom": 4.9, "centre_eV": -3.8, "lower_mark_eV": -7.5, "upper_mark_eV": -1.6}}, "shares_within_0.3_eV_of_the_valence_band_top_percent": {"Ag 4d": 65, "O 2p": 29, "Eu 4f": 3, "P 3p": 1, "the rest": 2}, "shares_within_0.3_eV_of_the_conduction_band_bottom_percent": {"Eu 4f": 84, "O 2p": 9, "Ag 4d": 5, "the rest": 1}, "shares_of_the_highest_filled_state_percent": {"Ag 4d": 60, "O 2p": 30, "Eu 4f": 7, "P 3p": 1, "the rest": 2}, "shares_of_the_lowest_empty_state_percent": {"Eu 4f": 89, "O 2p": 6, "Ag 4d": 3, "the rest": 2}, "other_spins_edge_below_the_valence_band_top_eV": 0.1, "other_spins_edge_above_the_conduction_band_bottom_eV": 4.04, "top_and_bottom_have_opposite_spins": false}, "structure": {"cell": {"a": 7.245, "b": 13.119, "c": 12.327, "beta": 126.63}, "sites": [["Ag", "4e", 0.0667, 0.2233, 0.0652], ["Eu", "4e", 0.4908, 0.2173, 0.9772], ["P", "4e", 0.0322, 0.5898, 0.7992], ["P", "4e", 0.0476, 0.6273, 0.1962], ["P", "4e", 0.3609, 0.6145, 0.7375], ["P", "4e", 0.5015, 0.6006, 0.2543], ["O", "4e", 0.0856, 0.0216, 0.3655], ["O", "4e", 0.114, 0.2107, 0.3916], ["O", "4e", 0.1241, 0.5801, 0.7095], ["O", "4e", 0.1653, 0.6309, 0.3445], ["O", "4e", 0.1772, 0.662, 0.9143], ["O", "4e", 0.2201, 0.108, 0.794], ["O", "4e", 0.2331, 0.6236, 0.1653], ["O", "4e", 0.3041, 0.6441, 0.6039], ["O", "4e", 0.387, 0.1062, 0.0974], ["O", "4e", 0.3971, 0.1663, 0.2977], ["O", "4e", 0.482, 0.6899, 0.849], ["O", "4e", 0.49, 0.0133, 0.7063]], "relaxed_in": "r²SCAN", "starting_structure": "a measured one from the Crystallography Open Database"}, "ground_state": {"method": "r²SCAN", "program": "our DFT code", "energy_above_hull_meV_per_atom": 0, "magnetic_order": "ferromagnetic", "kind_of_order_is_decided_in_this_method": false}, "notes_on_the_results": {"notes": ["What a shell has below the lowest energy that is counted, as in the 2s bands of N, O and F, is left out, so its count can be short. That limit may run through a band here, so the marks and centres of P 3p may depend on it.", "The remaining notes are on the crystal's structure and ground state.", "Its Eu has a moment of about 6 μB, which marks it as trivalent, or nearly so. The real trivalent ion has no moment in its ground state, since its orbital moment, which is left out here, cancels its spin. r²SCAN also puts its one empty majority-spin 4f level at or just above the Fermi level, which closes any real gap or makes it far too narrow.", "The magnetic order is undecided, since the lowest states are too close to rank with confidence."]}, "run_times": {"this_property": ["Our DFT code, r²SCAN single point with density of states (72 atoms, 60 k-points, 240-point k-mesh for the density of states, spin-polarised): 11 min on 16 vCPUs (AMD EPYC)."]}}